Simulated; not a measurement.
{"formula": "LuPt3", "space_group": "Pm-3m", "property": "relaxed structure and ground state", "method": {"name": "r²SCAN+D3", "program": "dft", "in_general": "The crystal is relaxed with density functional theory in a plane-wave PAW code, using r²SCAN+D3, with spin. That is r²SCAN, a meta-GGA functional, with the D3(BJ) correction for dispersion forces. DFT starts from a learned potential's guess (PET-MAD or PET-OMat) where that lies near the starting structure, and from the starting structure too where the guess goes far. A few collinear magnetic orders are tried wherever a moment survives, and the relaxation keeps the starting symmetry unless such an order lowers it. All this is at 0 K, for perfectly ordered crystals, without zero-point energy, spin–orbit coupling or a Hubbard U. D3 adds an attraction between pairs of atoms, whose strength goes by their elements and their numbers of neighbours. It is used with Becke–Johnson damping and without its three-body term. D4 has one, but its pair terms differ too, since they depend on charges and have other fitted numbers. In the binding between layers, chains or molecules, that difference outweighed the triples in about half of 38 crystals that we compared. For some elements the pairs' strength can change abruptly with the number of neighbours, which put steps of up to 75 meV per atom in the energies of their measured crystals as we scaled the cells. Such steps turned up with Cr, Mn, Fe, Co, Ni, Ge, Mo, Tc, Ru, Pd, In, Sn, W, Re, Tl and Pb, though seldom with some of them."}, "values": {"volume_Å3_per_atom": 16.37, "density_g_per_cm3": 19.28, "formation_energy_eV_per_atom": -1.131, "band_gap_eV": 0.0, "magnetic_order": "none"}, "structure": {"cell": {"a": 4.031}, "sites": [["Lu", "1a", 0, 0, 0], ["Pt", "3c", 0, 0.5, 0.5]], "relaxed_in": "r²SCAN+D3", "starting_structure": "a measured one from the Crystallography Open Database", "before_relaxation": {"space_group": "Pm-3m", "cell": {"a": 4.027}, "sites": [["Lu", "1a", 0, 0, 0], ["Pt", "3c", 0, 0.5, 0.5]]}}, "measured": ["Measured at an unlisted temperature: a = 4.027 Å (Erdmann and Keller, Journal of Solid State Chemistry 7, 40, 1973; COD 1523563). The relaxed volume is 0.3% larger."], "notes_on_the_results": {"notes": ["Relaxed LuPt₃: space group Pm-3m, 4 atoms in the primitive cell, 16.37 Å³ per atom, 19.28 g/cm³", "Neighbours: Lu has 12 Pt at 2.85 Å [cuboctahedron]. Pt has 4 Lu at 2.85 Å and 8 Pt at 2.85 Å [cuboctahedron].", "Formation energy: −1.131 eV per atom, from hcp Lu (space group P6_3/mmc, ferromagnetic in r²SCAN+D3, unlike the real metal; the moments lower it by about 25 meV per atom) and fcc Pt (space group Fm-3m).", "Magnetism: no moments. No lower state came from starting with parallel spins.", "Band gap (r²SCAN+D3): none, so it is a metal. The density of states at the Fermi level, averaged over about 0.1 eV, is 0.73 per eV per atom."]}, "run_times": {"this_calculation": ["r²SCAN+D3 single point, 4 runs (4 atoms): from 4 s (500 k-points, light settings) to 6 s (128 k-points, spin-polarised) on 4 vCPUs, summing to 20 s.", "r²SCAN+D3 relaxation, 2 runs (4 atoms, 5 steps): 5 s (9×9×9 k-mesh) and 18 s (3,456 k-points) on 4 vCPUs.", "r²SCAN+D3 single point with band energies (4 atoms, 686 k-points, bands at 140 k-points): 7 s on 4 vCPUs (Intel Xeon).", "s-dftd3, D3 dispersion energies at several volumes (4 atoms): 2 s on 4 vCPUs (AMD EPYC).", "Together these used 3.5 vCPU-minutes."]}}